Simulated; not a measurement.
{"formula": "CaNb2O6", "space_group": "C2/m", "property": "Bader charges", "method": {"name": "r²SCAN, with Bader's analysis of the density", "program": "our DFT code", "known_error": "In our tests on over 100 crystals, our DFT code's and VASP's mean charges of an element differed by 0.01 e in the median, and by about 0.3 e at most, in perchlorates, where our DFT code's match a calculation with all the electrons."}, "notes": ["Sites are numbered by element in the order of the structure's list, and are given only where an element's atoms differ by 0.05 e or more.", "A Bader charge is not an oxidation state: in a salt it's usually smaller, and in an alloy it also counts how the atoms share the space.", "Our own script averages the atoms' charges, and gives any maximum of the density on a bond between two like atoms of a non-metal or metalloid to those atoms.", "The remaining notes are on the crystal's structure and ground state.", "In a wide-gap oxide of Ti, V, Nb, Ta, Mo or W, the gap in r²SCAN is typically 0 to 15% below the measured edge of absorption, by our tests."], "caution": "The crystal's structure or ground state is in some doubt; see the notes after the results.", "structure": {"cell": {"a": 9.989, "b": 3.816, "c": 7.229, "beta": 115.85}, "sites": [["Ca", "2a", 0, 0, 0], ["Nb", "4i", 0.18, 0, 0.6304], ["O", "4i", 0.0182, 0, 0.6888], ["O", "4i", 0.2993, 0, 0.432], ["O", "4i", 0.3377, 0, 0.8803]], "relaxed_in": "r²SCAN", "starting_structure": "a guess, made by putting other elements into another crystal's structure, and relaxing or resizing it with learned potentials"}, "values": {"mean_charges_e": {"Ca": 1.67, "Nb": 2.82, "O": -1.22}, "charges_of_unlike_sites_e": {"O1": -1.21, "O2": -1.27, "O3": -1.18}, "mean_basin_volumes_Å3": {"Ca": 12.2, "Nb": 9.5, "O": 15.5}}, "ground_state": {"method": "r²SCAN", "program": "our DFT code", "energy_above_hull_meV_per_atom": 16, "magnetic_order": "none"}, "notes_on_the_results": {"notes": ["The remaining notes are on the crystal's structure and ground state.", "The crystal's relaxation moved far from the starting structure.", "The crystal lies 16 meV per atom above another structure of this formula, a measured one (COD 9000191) in space group Pbcn."]}, "run_times": {"this_property": ["Our DFT code, r²SCAN single point with Bader charges (9 atoms, 375 k-points): 22 s on 4 vCPUs (AMD EPYC)."]}}